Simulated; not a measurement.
{"formula": "Ti3CoNi2", "space_group": "P-3m1", "property": "magnetocrystalline anisotropy and orbital moments", "method": {"name": "r²SCAN with spin–orbit coupling, in the projected form, by second variation, summed by tetrahedra", "program": "dft", "known_error": "On 20 ferromagnetic metals in our tests, given their measured structures and orders, it had the measured easy direction for 16 and the anisotropy constant within a factor of two for 10, but another order can reverse its sign. r²SCAN has no unique form for spins that can tilt. On 60 random magnets with small cells, in the DFT code but with smearing, older PAW data and coarser k-meshes, the spin–orbit part in its multicollinear form, which we trust less, differed from the projected form's by a median of 21%, and had the other sign for 6. In the projected form, second variation came within 10% of self-consistent runs for 56 of the 58 of those that had both."}, "notes": ["These values belong to the calculated collinear order, which may well not be the real one, and another order would have others.", "The anisotropy is for 0 K, and includes the dipolar energy. We haven't tested the orbital moments against measurements.", "The remaining notes are on the crystal's structure and ground state.", "r²SCAN puts the magnetic metals Cr, Fe and Co too low in energy beside many of their compounds, so one that has been made can seem unstable, most of all where that element is among its competing phases.", "r²SCAN can give a metal moments that are too large, or that the real one lacks, and can choose the wrong order."], "caution": "Some of these results are doubtful; see the notes after them.", "structure": {"cell": {"a": 4.237, "c": 10.372}, "sites": [["Ti", "2c", 0, 0, 0.2484], ["Ti", "2d", "1/3", "2/3", 0.0849], ["Ti", "2d", "1/3", "2/3", 0.5872], ["Co", "2d", "1/3", "2/3", 0.8353], ["Ni", "1a", 0, 0, 0], ["Ni", "1b", 0, 0, 0.5], ["Ni", "2d", "1/3", "2/3", 0.3394]], "relaxed_in": "r²SCAN", "starting_structure": "a calculated one from the Alexandria database"}, "values": {"anisotropy_constant_MJ_per_m3": -0.0075, "anisotropy_energy_meV_per_magnetic_atom": -0.0015, "easy_plane_at_right_angles_to": "c", "direction_is_clear_of_the_k_point_error": false, "spin_magnetisation_T": 0.22, "orbital_moments_μB": {"spins along c": {"Ti1": -0.011, "Ti2": -0.007, "Ti3": 0.006, "Co": 0.049, "Ni1": 0.022, "Ni2": 0.036, "Ni3": 0.029}, "spins along a": {"Ti1": -0.002, "Ti2": -0.006, "Ti3": -0.005, "Co": 0.049, "Ni1": 0.023, "Ni2": 0.035, "Ni3": 0.029}}}, "ground_state": {"method": "r²SCAN", "program": "dft", "energy_above_hull_meV_per_atom": 59, "magnetic_order": "ferrimagnetic"}, "notes_on_the_results": {"notes": ["In the calculated order, spins are parallel out to 2.96 Å, and opposed in all of the Co–Ni3 pairs at 3.04 Å and in none of the Ni3–Ni3 pairs at 4.13 Å. That leaves out the Ni atoms with smaller moments. An element's sites are numbered as they come in the structure. The real crystal's pattern can be another.", "Spin–orbit coupling is added to the collinear state by second variation. In r²SCAN the spin moments within atomic spheres are Ti1 0.48, Ti2 0.41, Ti3 0.46, Co −1.50, Ni1 0.44, Ni2 0.70, Ni3 0.57 μB. The magnetic atoms are taken to be those of Co, Ni2 and Ni3.", "The spins come out lying in the plane at right angles to c. Along c they cost 0.0015 meV per magnetic atom more, so K = −0.0075 MJ/m³, to within about 0.0105 from the k-points and how they are summed. K is too near its error, so which direction is easier isn't settled.", "In meV per magnetic atom, the energy along a less that along c is made of −0.0021 from spin–orbit coupling in second variation with smearing, +0.0042 from removing the smearing and −0.0036 from the dipolar fields between the atoms (without a sample's shape). Half the change in each element's spin–orbit energy is Ti +0.0032, Co −0.0026, Ni −0.0027. That splits what two elements cause together equally between them, and would add up to the first part if second order were exact. The shares leave out what removing the smearing adds, so they are at best a rough guide to which element causes the anisotropy.", "Orbital moments are means over a site's atoms, projected on orthogonalised (Löwdin) atomic orbitals, in second variation, and positive where parallel to the atom's spin.", "The anisotropy field 2|K|/M would be 0.086 T, but no field, magnetic hardness or energy product is given as a value, since K's sign isn't settled.", "The dipolar part is summed over the spin density of the run without spin–orbit coupling. It leaves out each atom's field on itself, taking an atom to be all the points that lie nearest to it.", "In its projected form, r²SCAN sees the spin density only along the direction that is being tested, so a tilt of the spins away from that direction has no exchange field.", "The finest k-mesh has 1,944 points. The directions' energies are summed on it by tetrahedra, which have no smearing but converge more slowly with the k-mesh. The density, the spin and orbital moments and the elements' shares have a Gaussian smearing of 0.1 eV. The PAW data and the cutoff, of 561 eV, are the defaults of the DFT code."]}, "run_times": {"this_property": ["r²SCAN single point (12 atoms, 243 k-points, spin-polarised): 52 s on 4 vCPUs (Intel Xeon).", "NumPy and SciPy, dipolar sum over the spin density: 10 s on 4 vCPUs (Intel Xeon).", "r²SCAN single point with force-theorem magnetic anisotropy, continued from the converged state (12 atoms, 243 k-points, 1,944-point k-mesh for the non-self-consistent bands, spin-polarised): 5.9 min on 4 vCPUs (Intel Xeon).", "Together these used 28 vCPU-minutes."]}}